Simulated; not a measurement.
{"formula": "BaSnOS", "space_group": "Pbcm", "property": "Mössbauer parameters", "of": {"nucleus": "119Sn"}, "method": {"name": "r²SCAN+rVV10", "program": "dft", "known_error": "In our tests its isomer shifts missed 27 measured ones by 0.12 mm/s on average, and its splittings were typically a quarter off, and too large for tin(II)."}, "notes": ["The parameters are for atoms at rest. Velocities are for the γ ray of 23.87 keV. The splitting has the sign of eQVzz, for the excited level's tabulated quadrupole moment Q of −132 mb (Stone, IAEA, INDC(NDS)-0833, 2021).", "The isomer shift is against CaSnO₃ or SnO₂, from the density at the nucleus by a straight line that is fitted to the measured shifts of 27 sites. How well it ranks similar crystals hasn't been tested.", "Spin–orbit coupling is left out, which can move the gradients at and beside Sn. In our tests it moved some heavy elements' by next to nothing, and Bi's in Bi₂Se₃ by over half.", "The remaining notes are on the crystal's structure and ground state.", "The gap in r²SCAN+rVV10 is typically 20 to 30% too narrow, by our tests."], "structure": {"cell": {"a": 5.634, "b": 12.519, "c": 5.863}, "sites": [["Ba", "4d", 0.1821, 0.1056, 0.25], ["Sn", "4d", 0.4049, 0.8324, 0.25], ["O", "4c", 0.4057, 0.25, 0], ["S", "4d", 0.3052, 0.4883, 0.25]], "relaxed_in": "r²SCAN+rVV10", "starting_structure": "a calculated one from the Open Quantum Materials Database"}, "values": {"sites": {"Sn": {"isomer_shift_mm_per_s": 2.41, "quadrupole_splitting_mm_per_s": 1.93, "Vzz_1e21_V_per_m2": -23.2, "asymmetry": 0.16, "Vzz_axis": "at 55° to its shortest bond (to O)"}}}, "ground_state": {"method": "r²SCAN+rVV10", "program": "dft", "energy_above_hull_meV_per_atom": 65, "magnetic_order": "none"}, "notes_on_the_results": {"notes": ["By Löwdin's projections, Sn's valence shell holds 1.48 s and 1.75 p electrons, of which the p orbital along the axis of Vzz holds 0.80 electrons, and the two across it 0.47 each on average. These counts move charge from anions to cations, so they compare only between sites with like neighbours, and to about 0.03 electron. In our tests such counts followed large changes of a gradient, but not always those of about 10%. In a few test crystals an s electron was worth about +3.6 mm/s of shift, and a p electron −0.4.", "The remaining notes are on the crystal's structure and ground state.", "The crystal's relaxation began in space group Pbca with 32 atoms in the primitive cell, and ended within 0.03 Å of the higher symmetry of space group Pbcm."]}, "run_times": {"this_property": ["r²SCAN+rVV10 single point with electric field gradients (16 atoms, 100 k-points): 9 s on 16 vCPUs (AMD EPYC).", "r²SCAN+rVV10 single point (16 atoms, 100 k-points): 14 s on 16 vCPUs (AMD EPYC).", "Together these used 6.1 vCPU-minutes."]}}